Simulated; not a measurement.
{"formula": "C7H17Cl3NOTa", "space_group": "P-1", "property": "spin–orbit splittings at the band edges", "method": {"name": "r²SCAN with spin–orbit coupling", "program": "dft", "known_error": "In our tests on 11 semiconductors with no atom heavier than tellurium, r²SCAN's split-off energies were typically 5% under the measured ones (in Carrier and Wei, arXiv:cond-mat/0403409), while its gaps are usually too narrow, and its spin splittings have had only one test against measurement (Sakano et al., arXiv:1205.3005)."}, "notes": ["The bands, and so the gap, were made self-consistent with spin–orbit coupling, with no atom moved.", "The crystal has an inversion, which with time reversal keeps every level twofold, so no band's spins are split.", "Coordinates of k are in the reciprocal axes of the conventional cell.", "The remaining notes are on the crystal's structure and ground state.", "In a crystal of molecules, the gap in r²SCAN+rVV10 was typically 35 to 45% narrower than by G₀W₀ in our tests."], "structure": {"cell": {"a": 7.934, "b": 8.67, "c": 10.602, "alpha": 68.36, "beta": 85.99, "gamma": 71.16}, "sites": [["N", "2i", 0.1286, 0.3286, 0.2245], ["H", "2i", 0.0617, 0.2589, 0.7708], ["H", "2i", 0.0741, 0.4554, 0.6423], ["H", "2i", 0.0948, 0.5806, 0.0835], ["H", "2i", 0.1051, 0.4661, 0.8699], ["H", "2i", 0.1339, 0.5794, 0.3203], ["H", "2i", 0.2473, 0.8003, 0.1495], ["H", "2i", 0.3078, 0.6997, 0.4007], ["H", "2i", 0.3368, 0.4364, 0.0054], ["H", "2i", 0.3475, 0.4007, 0.2503], ["H", "2i", 0.3646, 0.2105, 0.0545], ["H", "2i", 0.3686, 0.3479, 0.5915], ["H", "2i", 0.3913, 0.1743, 0.3002], ["H", "2i", 0.4038, 0.1226, 0.6834], ["H", "2i", 0.427, 0.886, 0.1202], ["H", "2i", 0.4698, 0.6571, 0.198], ["H", "2i", 0.4808, 0.1926, 0.5168], ["H", "2i", 0.4613, 0.7219, 0.9104], ["Ta", "2i", 0.0282, 0.1414, 0.3058], ["C", "2i", 0.0048, 0.6001, 0.2757], ["C", "2i", 0.0254, 0.517, 0.1695], ["C", "2i", 0.3225, 0.3003, 0.2223], ["C", "2i", 0.3624, 0.798, 0.3297], ["C", "2i", 0.3764, 0.7846, 0.1906], ["C", "2i", 0.3942, 0.3073, 0.0843], ["C", "2i", 0.4622, 0.2164, 0.6117], ["O", "2i", 0.2357, 0.9638, 0.3183], ["Cl", "2i", 0.0845, 0.8836, 0.8831], ["Cl", "2i", 0.0923, 0.1217, 0.5394], ["Cl", "2i", 0.2665, 0.6751, 0.6776]], "relaxed_in": "r²SCAN+rVV10", "starting_structure": "a measured one from the Crystallography Open Database"}, "values": {"r²SCAN_gap_without_the_coupling_eV": 3.34, "r²SCAN_gap_with_the_coupling_eV": 3.29, "valence_top_at": "near k = (0.25, 0, −0.5)", "conduction_bottom_at": "near k = (0.5, 0.17, 0.17)", "valence_spin_splitting_meV": 0, "valence_spin_splitting_coefficient_α_eV_Å": 0, "conduction_spin_splitting_meV": 0, "conduction_spin_splitting_coefficient_α_eV_Å": 0}, "ground_state": {"method": "r²SCAN+rVV10", "program": "dft", "energy_above_hull_meV_per_atom": 92, "magnetic_order": "none"}, "notes_on_the_results": {"notes": ["Without the coupling, neither edge is a threefold level that lies clear of the other bands, so no split-off energy is given."]}, "run_times": {"this_property": ["r²SCAN single point, 2 runs (60 atoms): 12 s (18 k-points) and 36 s (75 k-points) on 16 vCPUs (Intel Xeon).", "r²SCAN single point with band energies, 2 runs (60 atoms, 18 k-points): 29 s (bands at 52 k-points) and 40 s (bands at 95 k-points) on 16 vCPUs (Intel Xeon).", "r²SCAN+SOC single point with band energies (60 atoms, 18 k-points, with a search for the band edges over many further k-points): 40 s on 16 vCPUs (Intel Xeon).", "Together these used 42 vCPU-minutes."]}}